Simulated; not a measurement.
{"formula": "Ta2O5", "space_group": "Pmma", "property": "point defect", "of": {"defect": "Ta vacancy", "site": ["Ta", "2e", 0.25, 0, 0.4677]}, "method": {"name": "r²SCAN supercell at one k-point, searched from several starting structures in PBEsol, corrected for its size, and set against HSE06's band edges", "program": "VASP 6.6.1, with our DFT code for the band edges and the permittivity, and pydefect 0.10.1 for the correction"}, "notes": ["The band edges are HSE06's, by our DFT code, 3.5 eV apart. Aligned by the mean electrostatic potential, HSE06's valence-band top lies 0.72 eV below r²SCAN's, and its conduction-band bottom 0.27 eV above r²SCAN's, whose gap is 2.47 eV with the supercell's settings. These values leave out spin–orbit coupling, which narrows the ground state's gap by 0.02 eV. Unless it is said below, a deep level stays put while those edges move, so its depth changes by that edge's shift.", "Only the nearest neighbours are listed, so longer bonds may be left out.", "The remaining notes are on the crystal's structure and ground state.", "The gap in r²SCAN is typically 20 to 30% too narrow, by our tests."], "caution": "Some of these results are doubtful; see the notes after them.", "values": {"stable_charges": null, "transition_levels": null, "formation_energy_with_fermi_level_at_valence_band_top_eV": null, "formation_energy_with_fermi_level_in_mid_gap_eV": null}, "structure": {"cell": {"a": 7.337, "b": 3.841, "c": 6.178}, "sites": [["Ta", "2a", 0, 0, 0], ["Ta", "2e", 0.25, 0, 0.4677], ["O", "2b", 0, 0.5, 0], ["O", "2e", 0.25, 0, 0.1238], ["O", "2f", 0.25, 0.5, 0.4335], ["O", "4i", 0.0644, 0, 0.6871]], "relaxed_in": "r²SCAN", "starting_structure": "a calculated one from the Materials Project"}, "ground_state": {"method": "r²SCAN", "program": "our DFT code", "energy_above_hull_meV_per_atom": 43, "magnetic_order": "none"}, "notes_on_the_results": {"notes": ["By its imaginary polar vibration the perfect crystal would distort at 0 K, and these numbers are for the undistorted form.", "Charges from +1 to −5 were calculated, in a supercell of 56 atoms whose images lie 9.6 Å apart. There, at one mean-value k-point, away from Γ, VASP relaxed 54 defect structures with PBEsol, and then, with r²SCAN, the best at each charge that the defect held. A relaxation stops, often at its first step in the second functional, once it is predicted to gain under 4 meV more in the first or 8 meV in the second, and that gain is counted. One that runs out of steps may have up to 50 meV left. The size correction (after Kumagai and Oba) uses a static permittivity taken as 133 to over 200 by axis. In our DFT code's perturbation theory with r²SCAN a polar vibration is imaginary, at 113i cm⁻¹, so the crystal has no static permittivity of its own, and that vibration is taken as real and very soft. Of two sites it is on the one that is lowest at a charge of −5, by 1.49 eV in PBEsol. Its other charges were started only there, and on another site its levels may differ.", "The defect's levels aren't settled, since at a charge of +1, 0, −1, −2, −3 and −4 the whole cell rearranged. Started from the same rearrangement, the perfect supercell falls by 0.80 eV in PBEsol, so at the search's rough settings the crystal itself isn't stable.", "The study goes on without counting those runs of the defect, so none of the numbers below is settled. That leaves no calculated state at a charge of +1, 0, −2 and −4, though one there may be stable. It may lie far lower, so any formation energy below may be far too high, and any charge beyond those that were calculated is a guess. Started from the distortion around one of the defect's states, the perfect supercell falls by 0.34 eV in PBEsol, and each state's energy may hold a gain of that kind. As the Fermi level rises through the gap, the defect's charge goes from 0 to −1, then −5. (0/−1) isn't settled: at a charge of 0, a state that holds its hole may be missing. (−1/−5) isn't settled: at a charge of −2, a state that holds its hole may be missing. The charge of −1 may not be stable at all, since the state at a charge of −4 may lie lower. It isn't known whether the defect can turn positive.", "At a charge of −5, its 5 nearest O (at first 1.92 to 2.12 Å away) move about 0.15 Å outwards. At a charge of −1, one O atom nearby moves 2.0 Å, and then has 2 O at 1.41 to 1.53 Å, while one other O atom moves 1.2 Å away from the site.", "Formation energy, not settled: 4.16 eV with the Fermi level in mid-gap (7.88 eV or less at the valence-band top and −4.48 eV at the conduction-band bottom), under the conditions of growth that favour the defect most, with a chemical potential, counted from the element at 0 K, of −7.92 eV for Ta, in equilibrium with O₂ gas at 1000 K and 1 bar. Under the conditions that favour it least, it costs 5.41 eV more. Where the energy is below zero, the defect would form until it had moved the Fermi level.", "At a charge of +1, 0, −1, −2, −3 and −4 at least one starting structure didn't settle, or rearranged the whole cell, and is left out. At a charge of −3 or above, the vacancy's holes can bond the anions around it in many ways. So further starting structures brought those anions together, or moved one towards the empty site. The most promising new structures, if any, were also relaxed in r²SCAN, and count where it finds them clearly lower. A still lower one isn't ruled out. At a charge of −5 the correction for the cell's size is 0.8 eV. It takes the charge as a point, and hasn't been tested here at so high a charge, so what rests on that state is less sure than usual. Not every starting structure settled in the search for a distortion that traps a hole at a charge of −5, so a lower state at a charge of −4 may have been missed.", "These further numbers aren't settled. States at a charge of −1, −2, −3 and −4 aren't counted, since the whole cell rearranged. If they are counted, then by r²SCAN's own states, at −1, −2, −3, −4 and −5, the metastable (−2/−3) lies 0.86 eV above the valence-band top, the metastable (−4/−5) lies 1.27 eV above the valence-band top, (−1/−5) lies 1.29 eV above the valence-band top, the uncounted state at a charge of −2 misses being stable by 0.49 eV, the uncounted state at a charge of −3 misses being stable by 0.07 eV and the uncounted state at a charge of −4 misses being stable by 0.01 eV. A rearranged cell's energy may include the 0.80 eV that the perfect supercell gains too. At a charge of −4 the search for a trapped hole found one that is bound by 0.78 eV, but without the hole that structure relaxes in PBEsol to 1.24 eV below the counted one at −5. The distortion that traps the hole costs 1.39 eV, so that its light would peak at 1.29 eV. With a calculated band mass of 1.8 free-electron masses, a hydrogen-like model would bind the hole at a charge of 0 by under 0.01 eV.", "The remaining notes are on the crystal's structure and ground state.", "The crystal lies 43 meV per atom above another structure of this formula, one built by analogy with a form of Nb₂O₅, in space group C2/c.", "Another structure of this formula, one from the Materials Project in space group C2/m, lies 29 meV per atom below the crystal."], "on_the_method": {"known_error": "This sort of defect wasn't checked systematically, but donors' levels deeper than 0.1 eV were 0.4 eV from measured ones on average, and anion vacancies' 0.6 eV; formation energies were 0.5 eV off for Schottky and Frenkel pairs, nearly all in halides, and a like calculation of neutral oxygen vacancies was 0.8 eV off."}}, "run_times": {"this_property": ["Our DFT code, r²SCAN single point (14 atoms, 48 k-points): 9 s on 4 vCPUs (AMD EPYC).", "Our DFT code, HSE06 single point with band energies (14 atoms, 72 k-points, bands at 1 k-point): 53 s on 16 vCPUs (AMD EPYC).", "Our DFT code, r²SCAN single point with band energies (14 atoms, 108 k-points, bands at 4 k-points): 10 s on 4 vCPUs (AMD EPYC).", "Our DFT code, r²SCAN DFPT Γ-point phonons, permittivity and Born charges with their ground state (14 atoms, 48 k-points, further k-points of its own for the field's response): 26 s on 16 vCPUs (AMD EPYC).", "pydefect, finite-size charge corrections, 71 runs: 2 to 3 s each on 4 vCPUs, summing to 2.8 min.", "Its runs, timed or not, include those on the perfect crystal, and any on an element, but not those behind its hull of competing phases."]}}